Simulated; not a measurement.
{"formula": "Pt3Ga7", "space_group": "Im-3m", "property": "relaxed structure and formation energy", "method": {"name": "r²SCAN", "program": "our DFT code", "known_error": "On alloys and other crystals with few anions or none in our tests, it missed measured formation enthalpies by 0.05 eV per atom and volumes by 1.5% on average. Its competing phases and elements may have used one too. Put on one zero, their energies agreed within 0.13 meV per atom in nine of ten, but about one magnetic run in fifty ended in another state."}, "notes": ["A learned potential took the relaxation's first steps, and DFT finished it. No distortion of lower symmetry was looked for, except any that an order of spins or orbitals brings, so the crystal may be unstable against one.", "The values with spin–orbit coupling rest on a further run, with no atom moved. All the others leave it out. In our tests on six compounds, our DFT code and VASP differed by 0.01 eV per atom on average in the coupling's effect on the formation energy.", "The hull is built from a list of measured and predicted phases of these elements, in the same method. Most of those were relaxed by a learned potential and then loosely by DFT, which in a few left the potential's cell as it was.", "In our tests the cohesive energies of 22 transition metals missed by 0.4 eV per atom on average, and a compound carries its elements' errors in proportion.", "The states at the Fermi level are averaged over about 0.1 eV.", "A label such as Ga1 counts that element's sites, in the structure's order.", "The formation energy is relative to fcc Pt and α-Ga.", "Our list of phases has no other structure of this formula, so none was compared."], "structure": {"cell": {"a": 8.797}, "sites": [["Pt", "12e", 0.3412, 0, 0], ["Ga", "12d", 0.25, 0, 0.5], ["Ga", "16f", 0.1642, 0.1642, 0.1642]], "relaxed_in": "r²SCAN", "before_relaxation": {"source": "a calculated one from the Materials Project", "space_group": "Im-3m", "cell": {"a": 8.798}, "sites": [["Pt", "12e", 0.3411, 0, 0], ["Ga", "12d", 0.25, 0, 0.5], ["Ga", "16f", 0.1642, 0.1642, 0.1642]]}}, "values": {"formation_energy_eV_per_atom": -0.559, "energy_above_hull_meV_per_atom": 9, "cohesive_energy_eV_per_atom": 4.25, "band_gap_eV": 0.0, "states_at_fermi_level_per_eV_per_atom": 0.23, "unenhanced_sommerfeld_coefficient_mJ_per_K2_per_mol_of_atoms": 0.55, "density_g_per_cm3": 10.47, "volume_Å3_per_atom": 17.02, "magnetic_order": "none", "formation_energy_with_spin_orbit_eV_per_atom": -0.546, "band_gap_with_spin_orbit_eV": 0.0, "states_at_fermi_level_with_spin_orbit_per_eV_per_atom": 0.24, "dimensions_of_bonding": 3, "is_polar": false, "nearest_neighbours_Å": {"Pt–Ga": 2.57}, "neighbours": {"Pt": "8 Ga (4 at 2.57 and 4 at 2.61 Å) and 1 Pt at 2.79 Å", "Ga1": "4 Pt at 2.61 Å and 4 Ga at 3.11 Å", "Ga2": "3 Pt at 2.57 Å and 4 Ga (1 at 2.61 and 3 at 2.89 Å)"}, "lowest_mixture_of_other_formulas": [{"formula": "PtGa2", "space_group": "Fm-3m", "share_of_atoms": 0.8, "formation_energy_eV_per_atom": -0.63, "structure_is_from": "the Materials Project"}, {"formula": "PtGa5", "space_group": "P2_1/m", "share_of_atoms": 0.2, "formation_energy_eV_per_atom": -0.323, "structure_is_from": "the Materials Project"}], "energy_above_that_mixture_meV_per_atom": 9}, "notes_on_the_results": {"notes": ["The relaxed crystal is itself among the listed phases, one from the Materials Project, and the Materials Project or the COD lists a sample in its space group.", "No lower state came from starting with parallel spins.", "Its electrons could fill whole bands, but these overlap the next by at least 1.62 eV."]}, "run_times": {"relaxation_and_ground_state": ["Our DFT code, r²SCAN single point, 5 runs (20 atoms): from 9 s (5×5×5 k-mesh, light settings) to 19 s (7×7×7 k-mesh) on 4 vCPUs (AMD EPYC), summing to 71 s.", "Our DFT code, r²SCAN relaxation (20 atoms, 5×5×5 k-mesh, 4 steps): 8 s on 16 vCPUs (AMD EPYC).", "Our DFT code, r²SCAN single point with band energies (20 atoms, 5×5×5 k-mesh, bands at 47 k-points): 10 s on 16 vCPUs (AMD EPYC).", "Our DFT code, r²SCAN single point with density of states (20 atoms, 4×4×4 k-mesh, 8×8×8 k-mesh for the density of states): 8 s on 16 vCPUs (AMD EPYC).", "Our DFT code, r²SCAN+SOC single point with density of states (20 atoms, 4×4×4 k-mesh, 8×8×8 k-mesh for the density of states): 22 s on 16 vCPUs (AMD EPYC).", "Together these used 18 vCPU-minutes."]}}